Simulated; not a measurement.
{"formula": "RhPtAl2", "space_group": "P4/mmm", "property": "relaxed structure and formation energy", "method": {"name": "r²SCAN", "program": "our DFT code", "known_error": "On alloys and other crystals with few anions or none in our tests, it missed measured formation enthalpies by 0.05 eV per atom and volumes by 1.5% on average. Its competing phases and elements may have used any of our builds. Put on one zero, their energies agreed within 0.13 meV per atom in nine of ten, but about one magnetic run in fifty ended in another state."}, "notes": ["A learned potential took the relaxation's first steps, and DFT finished it. No distortion of lower symmetry was looked for, except any that an order of spins or orbitals brings, so the crystal may be unstable against one.", "The values with spin–orbit coupling rest on a further run, with no atom moved. All the others leave it out. In our tests on six compounds, our DFT code and VASP differed by 0.01 eV per atom on average in the coupling's effect on the formation energy.", "The hull is built from a list of measured and predicted phases of these elements, in the same method. Most of those were relaxed by a learned potential and then loosely by DFT, which in a few left the potential's cell as it was.", "In our tests the cohesive energies of 22 transition metals missed by 0.4 eV per atom on average, and a compound carries its elements' errors in proportion.", "The states at the Fermi level are averaged over about 0.1 eV.", "The formation energy is relative to fcc Rh, fcc Pt and fcc Al.", "Our list of phases has no other structure of this formula, so none was compared."], "structure": {"cell": {"a": 3.095, "c": 5.77}, "sites": [["Pt", "1a", 0, 0, 0], ["Rh", "1b", 0, 0, 0.5], ["Al", "2h", 0.5, 0.5, 0.2562]], "relaxed_in": "r²SCAN", "before_relaxation": {"source": "a guess, made by putting other elements into a structure that a learned potential had relaxed, and scaling its cell", "space_group": "P4/mmm", "cell": {"a": 3.055, "c": 6.04}, "sites": [["Pt", "1a", 0, 0, 0], ["Rh", "1b", 0, 0, 0.5], ["Al", "2h", 0.5, 0.5, 0.239]]}}, "values": {"formation_energy_eV_per_atom": -1.066, "energy_above_hull_meV_per_atom": 72, "cohesive_energy_eV_per_atom": 5.64, "band_gap_eV": 0.0, "states_at_fermi_level_per_eV_per_atom": 0.39, "unenhanced_sommerfeld_coefficient_mJ_per_K2_per_mol_of_atoms": 0.92, "density_g_per_cm3": 10.57, "volume_Å3_per_atom": 13.82, "magnetic_order": "none", "formation_energy_with_spin_orbit_eV_per_atom": -1.048, "band_gap_with_spin_orbit_eV": 0.0, "states_at_fermi_level_with_spin_orbit_per_eV_per_atom": 0.4, "dimensions_of_bonding": 3, "is_polar": false, "nearest_neighbours_Å": {"Rh–Al": 2.6, "Pt–Al": 2.64}, "neighbours": {"Pt": "8 Al at 2.64 Å, 2 Rh at 2.88 Å and 4 Pt at 3.10 Å", "Rh": "8 Al at 2.60 Å, 2 Pt at 2.88 Å and 4 Rh at 3.10 Å", "Al": "4 Rh at 2.60 Å, 4 Pt at 2.64 Å and 2 Al at 2.81 and 2.96 Å"}, "lowest_mixture_of_other_formulas": [{"formula": "PtAl", "space_group": "P2_13", "share_of_atoms": 0.5, "formation_energy_eV_per_atom": -1.11, "structure_is_from": "the Materials Project"}, {"formula": "RhAl", "space_group": "Pm-3m", "share_of_atoms": 0.5, "formation_energy_eV_per_atom": -1.167, "structure_is_from": "the Materials Project"}], "energy_above_that_mixture_meV_per_atom": 72}, "notes_on_the_results": {"notes": ["No lower state came from starting with parallel or opposed spins."]}, "run_times": {"relaxation_and_ground_state": ["The learned potential PET-MAD, first guess at the structure, which DFT may not use (4 atoms): 16 s on 4 vCPUs (AMD EPYC).", "Our DFT code, r²SCAN single point, 9 runs: from 4 s (4 atoms, 576 k-points, spin-polarised, light settings) to 13 s (8 atoms, 288 k-points, spin-polarised, light settings) on 4 vCPUs (AMD EPYC), summing to 69 s.", "Our DFT code, r²SCAN relaxation (4 atoms, 648 k-points, 5 steps): 9 s on 4 vCPUs (AMD EPYC).", "Our DFT code, r²SCAN relaxation (4 atoms, 3,600 k-points, 4 steps): 8 s on 16 vCPUs (AMD EPYC).", "Our DFT code, r²SCAN single point with band energies (4 atoms, 810 k-points, bands at 342 k-points): 5 s on 4 vCPUs (AMD EPYC).", "Our DFT code, r²SCAN single point with density of states (4 atoms, 2,744 k-points): 10 s on 4 vCPUs (AMD EPYC).", "Our DFT code, r²SCAN+SOC single point with density of states (4 atoms, 2,744 k-points): 16 s on 16 vCPUs (AMD EPYC).", "Together these used 14 vCPU-minutes."]}}